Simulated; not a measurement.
{"formula": "V2PtN", "space_group": "P6_3/mmc", "property": "plasma frequency and Fermi velocity", "method": {"name": "r²SCAN", "program": "The DFT code and BoltzTraP2 26.3.1", "known_error": "In our tests on 28 metals, its plasma frequencies missed the measured ones by 13% in the median and were mostly too high, most of all in the magnets Fe and FeSn, at 1.7 and 2.6 times the measured."}, "notes": ["BoltzTraP2 interpolated the bands from 2904 irreducible k-points. The sums over the Fermi surface are at 300 K, without spin–orbit coupling. The plasma frequency is Drude's, unscreened. All electrons are taken to have one mean free path λ, which isn't calculated. Correlations that make electrons heavier are left out.", "These are the figures of the magnetic order that is given, and can change much with that order."], "caution": "The crystal's structure or ground state is in some doubt; see the notes after the results.", "values": {"plasma_frequency_eV": 4.79, "rms_fermi_velocity_1e5_m_per_s": 3.99, "resistivity_times_mean_free_path_1e-16_ohm_m2": 8.98, "lowest_plasma_frequency_eV": 4.11, "highest_plasma_frequency_eV": 5.1, "resistivity_times_mean_free_path_along_best_axis_1e-16_ohm_m2": 7.98, "resistivity_times_mean_free_path_along_worst_axis_1e-16_ohm_m2": 12.0}, "structure": {"cell": {"a": 2.883, "c": 12.875}, "sites": [["V", "4f", "1/3", "2/3", 0.583], ["Pt", "2c", "1/3", "2/3", 0.25], ["N", "2a", 0, 0, 0]], "relaxed_in": "r²SCAN", "starting_structure": "a calculated one, made by putting other elements into a structure from the Materials Project or the Crystallography Open Database and relaxing it with the learned potential PET-OMat"}, "ground_state": {"method": "r²SCAN", "program": "dft", "energy_above_hull_meV_per_atom": 71, "magnetic_order": "antiferromagnetic", "kind_of_order_is_decided_in_this_method": false}, "notes_on_the_results": {"notes": ["The plasma frequency is 5.10 eV in the ab plane and 4.11 along c, with a root mean square of 4.79. On their own k-mesh, these sums have 0.64 states per eV and atom at the Fermi level.", "The resistivity times λ is 7.98 × 10⁻¹⁶ Ω m² in the ab plane and 12.0 along c, with a harmonic mean of 8.98.", "The remaining notes are on the crystal's structure and ground state.", "The magnetic order is undecided, since the lowest states are too close to rank with confidence. DFT often gives a metal weak moments that the real one lacks, so this one's may not be real."]}, "run_times": {"this_property": ["r²SCAN single point with band energies, 13 runs (8 atoms, 1,156 k-points, spin-polarised): from 16 s (bands at 90 k-points) to 35 s (bands at 726 k-points) on 16 vCPUs (AMD EPYC), summing to 6.0 min.", "BoltzTraP2, band interpolation and Boltzmann transport, 5 runs (8 atoms): from 9 s (22 bands, 90 irreducible k-points) to 88 s (22 bands, 2,904 irreducible k-points) on 4 vCPUs (AMD EPYC), summing to 2.3 min.", "Together these used 1.7 vCPU-hours."]}}